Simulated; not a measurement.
{"formula": "Zn3BeO4", "space_group": "Pmn2_1", "property": "Seebeck coefficient against doping and temperature", "of": {"carriers": "electrons"}, "method": {"name": "Boltzmann equation at a constant relaxation time, on r²SCAN's bands with spin–orbit coupling", "program": "The DFT code and BoltzTraP2 26.3.1"}, "notes": ["BoltzTraP2 interpolated the bands from 113 k-points that symmetry leaves distinct, and misses further points near the edges by about 1 meV.", "Each mass is that of one parabolic band with as many electrons and the same conductivity or Seebeck coefficient.", "The values without an axis are for grains of all orientations side by side.", "While one sign of carrier conducts, the coefficient depends on how the relaxation time changes with energy, and not on its length. The second set of values has scattering in proportion to the density of states, which in doped crystals missed measurements by more, nearly always falling short, and sometimes had the wrong sign.", "The highest power factor is sought among the dopings of 10¹⁷ to 10²¹ per cm³ that give the coefficient the carriers' own sign, and leave the Fermi level within 0.5 eV of the gap.", "Doping only moves the Fermi level in the static crystal's bands, which is crude at 10²¹ per cm³. Phonon drag and polarons are left out, and whether the crystal can be so doped or so heated isn't calculated.", "The remaining notes are on the crystal's structure and ground state.", "The gap of an oxide of Zn, Cd, In or tetravalent Sn in r²SCAN is often half the real one."], "caution": "Some of these results are doubtful; see the notes after them.", "structure": {"cell": {"a": 6.163, "b": 5.35, "c": 5.011}, "sites": [["Zn", "2a", 0, 0.1536, 0], ["Zn", "4b", 0.2476, 0.3283, 0.4979], ["Be", "2a", 0, 0.8273, 0.4966], ["O", "2a", 0, 0.1199, 0.6066], ["O", "2a", 0, 0.8229, 0.1689], ["O", "4b", 0.2231, 0.6817, 0.6047]], "relaxed_in": "r²SCAN", "starting_structure": "a calculated one from the Alexandria database"}, "values": {"net_doping_per_cm3": [1e+18, 1e+19, 1e+20, 1e+21], "seebeck_coefficient_microvolt_per_K": {"300 K": [-338, -155, -43, null], "600 K": [-428, -236, -84, null], "900 K": [-483, -288, -119, null]}, "seebeck_coefficient_with_scattering_by_density_of_states_microvolt_per_K": {"300 K": [-287, -115, -23, null], "600 K": [-377, -188, -49, null], "900 K": [-429, -236, -76, null]}, "seebeck_coefficient_by_axis_microvolt_per_K": {"a": {"300 K": [-338, -155, -43, null], "600 K": [-428, -236, -84, null], "900 K": [-483, -288, -119, null]}, "b": {"300 K": [-338, -155, -43, null], "600 K": [-428, -236, -84, null], "900 K": [-483, -288, -119, null]}, "c": {"300 K": [-338, -155, -43, null], "600 K": [-428, -236, -84, null], "900 K": [-483, -288, -119, null]}}, "conductivity_over_relaxation_time_1e18_per_ohm_m_s": {"300 K": [0.092, 0.91, 8.1, null], "600 K": [0.088, 0.87, 7.9, null], "900 K": [0.084, 0.84, 7.7, null]}, "conductivity_over_relaxation_time_by_axis_1e18_per_ohm_m_s": {"a": {"300 K": [0.092, 0.91, 8.1, null], "600 K": [0.088, 0.87, 8.0, null], "900 K": [0.084, 0.84, 7.8, null]}, "b": {"300 K": [0.091, 0.89, 8.0, null], "600 K": [0.087, 0.86, 7.8, null], "900 K": [0.083, 0.82, 7.6, null]}, "c": {"300 K": [0.093, 0.92, 8.2, null], "600 K": [0.089, 0.88, 8.0, null], "900 K": [0.085, 0.84, 7.8, null]}}, "fermi_level_above_the_conduction_band_bottom_eV": {"300 K": [-0.03, 0.04, 0.24, null], "600 K": [-0.13, 0.0, 0.23, null], "900 K": [-0.24, -0.05, 0.22, null]}, "conductivity_mass_in_electron_masses": {"300 K": [0.31, 0.31, 0.35, null], "600 K": [0.32, 0.32, 0.35, null], "900 K": [0.33, 0.34, 0.36, null]}, "seebeck_mass_in_electron_masses": {"300 K": [0.3, 0.3, 0.31, null], "600 K": [0.3, 0.3, 0.32, null], "900 K": [0.31, 0.31, 0.32, null]}, "highest_power_factor_over_relaxation_time_1e10_W_per_m_K2_s": {"300 K": 2.2, "600 K": 6.1, "900 K": 11}, "doping_at_that_power_factor_per_cm3": {"300 K": 1e+19, "600 K": 4e+19, "900 K": 8e+19}, "seebeck_coefficient_at_that_power_factor_microvolt_per_K": {"300 K": -132, "600 K": -133, "900 K": -133}, "gap_of_these_bands_eV": 2.21}, "ground_state": {"method": "r²SCAN", "program": "dft", "energy_above_hull_meV_per_atom": 23, "magnetic_order": "none"}, "notes_on_the_results": {"notes": ["The bands have a gap of 2.21 eV, against a gap of 2.22 eV without spin–orbit coupling.", "Within 0.3 eV of their bottom, the conduction bands have minima at Γ (one valley).", "A null Seebeck coefficient at one doping is where the Fermi level would lie over 0.5 eV beyond the gap, which wasn't calculated.", "The remaining notes are on the crystal's structure and ground state.", "Learned potentials relaxed some other structures of this formula and put them higher, and DFT didn't calculate them, so one may still be lower."], "on_the_method": {"known_error": "In our only tests with gaps over 1 eV in r²SCAN, on three oxides and TiCoSb, whose gaps reach 2.2 eV, it fell short of all 14 measured coefficients, typically by a third."}}, "run_times": {"this_property": ["r²SCAN+SOC single point with band energies, 3 runs (16 atoms, 72 k-points): from 26 s (bands at 29 k-points) to 31 s (bands at 54 k-points) on 16 vCPUs (AMD EPYC), summing to 86 s.", "BoltzTraP2, band interpolation and Boltzmann transport (16 atoms, 18 bands, 113 irreducible k-points): 13 s on 4 vCPUs (Intel Xeon).", "BoltzTraP2, band interpolation and search for valleys (16 atoms, 18 bands, 113 irreducible k-points): 4 s on 4 vCPUs (Intel Xeon).", "Together these used 24 vCPU-minutes."]}}